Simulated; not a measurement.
{"formula": "InGaO3", "space_group": "P6_3/mmc", "property": "the band gap in the modified Becke–Johnson potential, a semilocal stand-in for a hybrid", "method": {"name": "the mBJ potential, starting from the crystal as relaxed in r²SCAN", "program": "VASP 6.6.1", "run_in": "mBJ", "in_general": "Tran and Blaha's potential (2009) is made for gaps. It is self-consistent on the ground state's structure and magnetic order, without spin–orbit coupling. In our tests against measured gaps, it erred by 0.2 eV without bias for 29 common s–p semiconductors, where r²SCAN was 0.55 too low. mBJ averaged 0.7 too low for wide-gap insulators, 0.4 for empty d shells and 1.3 for copper(I). Open d shells can be far off. VASP gives the potential and its levels, and our own scripts find the band edges.", "caveats": ["The authors of mBJ fitted its two parameters to the measured band gaps of 23 solids, and this crystal may have been among them."]}, "structure": {"cell": {"a": 3.321, "c": 12.045}, "sites": [["In", "2a", 0, 0, 0], ["Ga", "2c", "1/3", "2/3", 0.25], ["O", "2b", 0, 0, 0.25], ["O", "4f", "1/3", "2/3", 0.0875]], "relaxed_in": "r²SCAN", "starting_structure": "a measured one from the Crystallography Open Database"}, "values": {"band_gap_in_mBJ_in_eV": 3.76, "excess_of_the_least_direct_gap_over_the_band_gap_in_mBJ_in_eV": 0.23}, "notes_on_the_results": {"notes": ["Band gap in mBJ, by VASP, on the structure that r²SCAN gave: 3.76 eV, indirect, from a point near k = (0.25, 0, 0) to Γ. The least direct gap is 3.99 eV, at Γ. Here k is in the reciprocal axes of the conventional cell.", "The potential's strength c, which follows from the cell's mean of |∇ρ|/ρ, is 1.42. Becke and Johnson's own potential has c = 1.", "Band gap in r²SCAN itself, by our DFT code in the ground state: 2.22 eV, indirect, from a point near k = (0.25, 0, 0) to Γ."]}, "run_times": {"this_calculation": ["VASP, mBJ ground state and band-edge search (10 atoms, 98 k-points): 1.7 min on 16 vCPUs (Intel Xeon)."]}}